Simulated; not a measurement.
{"formula": "Sr2SiSe2S2", "space_group": "P2_1/m", "property": "Seebeck coefficient against doping and temperature", "of": {"carriers": "electrons"}, "method": {"name": "Boltzmann equation at a constant relaxation time, on HSE06's bands with spin–orbit coupling, as our own script fitted them to its levels and r²SCAN's", "program": "The DFT code and BoltzTraP2 26.3.1", "known_error": "In our only tests with gaps over 1 eV in r²SCAN, on three oxides and TiCoSb, whose gaps reach 2.2 eV, it fell short of all 14 measured coefficients, typically by a third."}, "notes": ["BoltzTraP2 interpolated the bands from 425 k-points that symmetry leaves distinct, and misses further points near the edges by about 1 meV.", "Each mass is that of one parabolic band with as many electrons and the same conductivity or Seebeck coefficient.", "The values without an axis are for grains of all orientations side by side. In so low a symmetry the axes are the conductivity's principal ones, which are found anew at each doping and temperature.", "While one sign of carrier conducts, the coefficient depends on how the relaxation time changes with energy, and not on its length. The second set of values has scattering in proportion to the density of states, which in doped crystals missed measurements by more, nearly always falling short, and sometimes had the wrong sign.", "Doping only moves the Fermi level in the static crystal's bands, which is crude at 10²¹ per cm³. Phonon drag and polarons are left out, and whether the crystal can be so doped or so heated isn't calculated.", "The remaining notes are on the crystal's structure and ground state.", "The gap in r²SCAN+rVV10 is typically 20 to 30% too narrow, by our tests."], "values": {"net_doping_per_cm3": [1e+18, 1e+19, 1e+20, 1e+21], "seebeck_coefficient_microvolt_per_K": {"300 K": [-492, -296, -119, -46], "600 K": [-580, -383, -194, -82], "900 K": [-643, -445, -254, -113]}, "seebeck_coefficient_with_scattering_by_density_of_states_microvolt_per_K": {"300 K": [-450, -256, -88, 7], "600 K": [-530, -332, -143, -9], "900 K": [-575, -378, -184, -32]}, "seebeck_coefficient_by_axis_microvolt_per_K": {"best conducting": {"300 K": [-488, -292, -114, -34], "600 K": [-570, -372, -182, -68], "900 K": [-626, -428, -237, -100]}, "second": {"300 K": [-490, -295, -126, -58], "600 K": [-596, -399, -213, -95], "900 K": [-666, -468, -277, -124]}, "third": {"300 K": [-512, -313, -124, -51], "600 K": [-590, -392, -202, -88], "900 K": [-652, -454, -263, -119]}}, "conductivity_over_relaxation_time_1e18_per_ohm_m_s": {"300 K": [0.036, 0.36, 3.6, 28], "600 K": [0.035, 0.35, 3.4, 27], "900 K": [0.032, 0.32, 3.1, 26]}, "conductivity_over_relaxation_time_by_axis_1e18_per_ohm_m_s": {"best conducting": {"300 K": [0.064, 0.64, 6.2, 36], "600 K": [0.058, 0.58, 5.6, 35], "900 K": [0.051, 0.51, 4.8, 34]}, "second": {"300 K": [0.029, 0.29, 2.9, 33], "600 K": [0.03, 0.3, 3.0, 32], "900 K": [0.03, 0.3, 3.0, 30]}, "third": {"300 K": [0.015, 0.15, 1.6, 15], "600 K": [0.016, 0.16, 1.6, 14], "900 K": [0.016, 0.16, 1.5, 14]}}, "fermi_level_above_the_conduction_band_bottom_eV": {"300 K": [-0.08, -0.02, 0.07, 0.31], "600 K": [-0.22, -0.1, 0.04, 0.3], "900 K": [-0.39, -0.21, -0.01, 0.27]}, "conductivity_mass_in_electron_masses": {"300 K": [0.78, 0.78, 0.79, 1.0], "600 K": [0.81, 0.81, 0.83, 1.0], "900 K": [0.88, 0.88, 0.9, 1.1]}, "seebeck_mass_in_electron_masses": {"300 K": [0.99, 0.98, 0.96, 1.6], "600 K": [0.98, 0.98, 0.99, 1.4], "900 K": [1.1, 1.1, 1.1, 1.4]}, "highest_power_factor_over_relaxation_time_1e10_W_per_m_K2_s": {"300 K": 6.0, "600 K": 18, "900 K": 33}, "doping_at_that_power_factor_per_cm3": {"300 K": 1e+21, "600 K": 1e+21, "900 K": 1e+21}, "seebeck_coefficient_at_that_power_factor_microvolt_per_K": {"300 K": -46, "600 K": -82, "900 K": -113}, "with_a_coefficient_of_at_least_100_microvolt_per_K": {"highest_power_factor_over_relaxation_time_1e10_W_per_m_K2_s": {"300 K": 5.1, "600 K": 15}, "doping_at_that_power_factor_per_cm3": {"300 K": 8e+19, "600 K": 5e+20}, "seebeck_coefficient_at_that_power_factor_microvolt_per_K": {"300 K": -137, "600 K": -101}}, "gap_of_these_bands_eV": 3.46}, "structure": {"cell": {"a": 6.635, "b": 6.933, "c": 8.359, "beta": 108.62}, "sites": [["Sr", "2e", 0.2057, 0.25, 0.4212], ["Sr", "2e", 0.2829, 0.25, 0.9507], ["Si", "2e", 0.724, 0.25, 0.7961], ["Se", "4f", 0.5022, 0.0039, 0.2685], ["S", "2e", 0.8919, 0.25, 0.0586], ["S", "2e", 0.9197, 0.25, 0.6383]], "relaxed_in": "r²SCAN+rVV10", "starting_structure": "a calculated one, made by putting other elements into a structure from the Materials Project or the Crystallography Open Database and relaxing it with the learned potential PET-OMat"}, "ground_state": {"method": "r²SCAN+rVV10", "program": "dft", "energy_above_hull_meV_per_atom": 43, "magnetic_order": "none"}, "notes_on_the_results": {"notes": ["The bands are r²SCAN's, corrected by a fit to HSE06's own levels at 36 k-points. Near the edges the fit misses a point that is left out of it by about 4 meV, on average.", "The bands have a gap of 3.46 eV, against a gap of 3.01 eV in r²SCAN with spin–orbit coupling.", "Within 0.3 eV of their bottom, the conduction bands have minima at the zone-boundary point k = (0.5, 0, 0) (one valley) and at a point near k = (0.33, 0, 0.04) (2 valleys, 0.27 eV higher). Here k is in the reciprocal axes of the conventional cell. Valleys with a barrier of under 15 meV between them count as one.", "The highest power factor is sought among the dopings of 10¹⁷ to 10²¹ per cm³ that give the coefficient the carriers' own sign, and leave the Fermi level within 0.5 eV of the gap. At 300, 600 and 900 K it is still rising at one of those limits. At 300 and 600 K its coefficient is under 100 μV/K in size, so the carriers' own conduction of heat would leave a poor thermoelectric.", "The remaining notes are on the crystal's structure and ground state.", "The crystal lies 43 meV per atom above another structure of this formula, one built by analogy with a form of Ba₂SiSe₂S₂, in space group P2_1/m too but with its atoms arranged differently."]}, "run_times": {"this_property": ["r²SCAN single point (14 atoms, 24 k-points): 6 s on 4 vCPUs (AMD EPYC).", "r²SCAN single point (14 atoms, 120 k-points): 8 s on 16 vCPUs (AMD EPYC).", "r²SCAN single point with band energies, 2 runs (14 atoms, 24 k-points): 10 s (bands at 47 k-points) and 14 s (bands at 86 k-points) on 16 vCPUs (AMD EPYC).", "r²SCAN single point with band energies, 2 runs (14 atoms, 24 k-points): 13 s (bands at 20 k-points) and 13 s (bands at 10 k-points) on 4 vCPUs (AMD EPYC).", "r²SCAN+SOC single point with band energies, 8 runs (14 atoms, 24 k-points): from 8 s (bands at 6 k-points) to 74 s (bands at 85 k-points) on 16 vCPUs (Intel Xeon), summing to 6.0 min.", "Gaussian-process model of a hybrid's correction to the bands, 3 runs: 2 to 4 s each on 4 vCPUs (AMD EPYC), summing to 9 s.", "HSE06+SOC single point with band energies, 2 runs (14 atoms, 12 k-points, light settings): 2.3 min (bands at 12 k-points) and 2.5 min (bands at 18 k-points) on 16 vCPUs (Intel Xeon).", "BoltzTraP2, band interpolation and Boltzmann transport (14 atoms, 14 bands, 425 irreducible k-points): 5 s on 4 vCPUs (AMD EPYC).", "BoltzTraP2, band interpolation and search for valleys (14 atoms, 14 bands, 425 irreducible k-points): 3 s on 4 vCPUs (AMD EPYC).", "Together these used 3.1 vCPU-hours."]}}